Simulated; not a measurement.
{"formula": "Ga2SnSe4", "space_group": "Cccm", "property": "surface energy and band edges", "of": {"face": "(0 1 0)", "termination": "half a plane of Sn, with Se at 0.82 Å beneath it as cut"}, "method": {"name": "r²SCAN+rVV10 on a slab, with HSE06 for the band edges that are marked so", "program": "dft", "known_error": "In our tests on ten faces, ionisation energies were on average 0.4 eV off in HSE06 and 0.8 in r²SCAN, and up to 1.1 and 1.7 too low (MgO), and seven faces' affinities 0.3 and 0.4 eV off on average, and up to 0.9 and 1.2; the surface energy is untested."}, "notes": ["The cut leaves half of one plane on each side, and a face that ends in a whole plane can have very different values.", "The cut breaks 12.0 Sn–Se (3.15 to 3.19 Å) bonds per nm², for the two new faces together.", "The slab is bare and stoichiometric. A learned potential (PET-OMat) chose its cut and starting positions, from which r²SCAN+rVV10 relaxed it, with its middle held. A reconstruction may have been missed.", "The values leave out spin–orbit coupling.", "The remaining notes are on the crystal's structure and ground state.", "The gap in r²SCAN+rVV10 is typically 20 to 30% too narrow, by our tests."], "structure": {"cell": {"a": 6.26, "b": 10.628, "c": 10.673}, "sites": [["Ga", "8l", 0.0017, 0.2622, 0], ["Sn", "4a", 0, 0, 0.25], ["Se", "8k", 0.25, 0.25, 0.1736], ["Se", "8l", 0.2325, 0.9227, 0]], "relaxed_in": "r²SCAN+rVV10", "starting_structure": "a calculated one from the Alexandria database", "slab": {"atoms": 84, "thickness_A": 15.9, "surface_cell": {"a": 10.67, "b": 12.52, "gamma": 90.0}}}, "values": {"surface_energy_J_per_m2": 0.26, "ionisation_energy_eV": 5.22, "electron_affinity_eV": 3.6, "ionisation_energy_hse06_eV": 5.38, "electron_affinity_hse06_eV": 3.36, "gap_at_face_eV": 1.62, "tensile_surface_stress_averaged_over_directions_N_per_m": 0.0, "outer_atoms_move_out_from_slab_middle_A": {"Sn": -0.58}}, "ground_state": {"method": "r²SCAN+rVV10", "program": "dft", "energy_above_hull_meV_per_atom": 38, "magnetic_order": "none"}, "run_times": {"this_property": ["The learned potential PET-OMat, first guess at the structure, which DFT may not use (14 atoms): 7 s on 4 vCPUs (Intel Xeon).", "The learned potential PET-OMat, screening and relaxations of candidate slabs, 3 runs (at most 128 atoms): from 46 s (1 face) to 5.2 min (12 faces) on 16 vCPUs (Intel Xeon), summing to 6.8 min.", "r²SCAN+rVV10 relaxation in a fixed cell, 6 runs (cell with vacuum): from 21 s (28 atoms, 6 k-points, 5 steps) to 97 s (70 atoms, 6 k-points, 7 steps) on 16 vCPUs, summing to 5.5 min.", "r²SCAN+rVV10 single point, 7 runs: from 9 s (28 atoms, 20 k-points) to 71 s (70 atoms, 8 k-points, cell with vacuum) on 16 vCPUs (AMD EPYC), summing to 4.1 min.", "r²SCAN+rVV10 single point, 5 runs: from 21 s (14 atoms, 56 k-points) to 50 s (28 atoms, 8 k-points, cell with vacuum) on 4 vCPUs (AMD EPYC), summing to 2.6 min.", "r²SCAN+rVV10 single point with band energies, 3 runs (cell with vacuum): from 75 s (56 atoms, 8 k-points, bands at 14 k-points) to 2.2 min (84 atoms, 4 k-points, bands at 12 k-points) on 16 vCPUs (AMD EPYC), summing to 5.3 min.", "r²SCAN+rVV10 single point with band energies, 2 runs (14 atoms, bands at 1 k-point): 10 s (32 k-points) and 10 s (24 k-points) on 4 vCPUs (AMD EPYC).", "HSE06 single point with band energies (14 atoms, 32 k-points, bands at 4 k-points): 30 s on 16 vCPUs (AMD EPYC).", "HSE06 single point, 3 runs (cell with vacuum): from 49 s (42 atoms, 2 k-points) to 1.8 min (56 atoms, 2 k-points) on 16 vCPUs (AMD EPYC), summing to 3.5 min.", "Together these used 7.1 vCPU-hours.", "These runs were for 3 cuts of its faces together."]}}